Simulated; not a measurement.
{"material": "amorphous SiO₂/largely crystalline HfO₂ with an oxide layer of 75% P and 25% Pr", "family": "dipole layers between amorphous silica and largely crystalline hafnia", "design": {"dopant": "P", "codopant": "Pr", "share": 25}, "added_cations_1e14_per_cm2": {"P": 5.44, "Pr": 1.81}, "method": "Learned potentials made this structure. NEP89 quenched the two films, and PET-MAD relaxed them, and then, with every mass set to 25 u, melted the middle of the stack at 5000 K, held it at 3200 K for 4.5 ps, cooled it to 1400 K in 9 ps and then to 100 K, and relaxed it. r²SCAN in our DFT code at 500 eV (PAW, Γ point, dipole correction) then relaxed it for up to 12 steps, towards 0.12 eV/Å. Atoms tagged 0 stayed where the potentials put them, and those tagged 2 moved as one body. The undoped stacks' and crystalline oxides' values were calculated beforehand in our DFT code, with the same PAW files. A threshold shift is the vacuum step of a blank, which is the same stack with a layer of HfO₂, less this stack's. The learned potential is poor for open 4f shells, so it melted La in place of Pr, and only the DFT relaxation tells the two apart. There Pr is trivalent, with its 4f electrons held in the core, so their levels are left out of the gap. In trials with P alone, no chain of bonds joined the silica to the hafnia in 3 of 16 cells. The shift of such a cell is that of two separate faces with the oxide between them, and not of a bonded gate stack.", "check_against_measurements": "This method missed its check: for six elements, differences between mean shifts were 0.32 V off, where 0.25 was allowed and predicting no change gives 0.44. That supports a large change's direction, and not its size. The other quantities are unchecked. No measured shift was compared for P. No measured shift was compared for Pr.", "limits": "There is no silicon channel, gate metal or fixed charge, and the layer was put at the interface by hand. The potentials have no explicit long-range electrostatics. PET-MAD's energies favour large dipoles more than r²SCAN's do, so it probably exaggerates differences between layers. The slab's free faces can set its gap. The melt's height is fixed by an assumed volume for each oxide, which the added thickness mostly repeats.", "note": "This is one small glass. Its step scatters from glass to glass by 0.6 to 1.2 V, depending on the layer, so only the mean of many is a prediction. A state's shares are as our DFT code divides it among the atoms, and another division would give other shares.", "caution": "Some of these results are doubtful; see the notes after them.", "zero_of_the_shifts": "The blank only adds HfO₂ to HfO₂, which should shift nothing, yet its vacuum step lies 0.26 ± 0.05 V from that of the stack with no layer, for an unknown cause. So the zero of these shifts is unsure by about that much, and those from the blank were mostly more negative than the measured ones.", "threshold_shift_of_all_cells_V": {"mean": -0.481, "standard_error": 0.098, "cells": 127, "mean_from_the_stack_with_no_layer": -0.208}, "r2SCAN": {"vacuum_step_hafnia_less_silica_eV": -0.174, "slab_gap_eV": 3.737, "highest_filled_state_shares": {"O": 0.95, "Si": 0.0, "Hf": 0.01, "P": 0.03, "Pr": 0.01}, "lowest_empty_state_shares": {"O": 0.66, "Si": 0.34, "Hf": 0.0, "P": 0.0, "Pr": 0.0}, "threshold_shift_V": -1.434, "largest_force_left_eV_per_angstrom": 1.23, "dopants": {"P": {"effective_coordination_number": 3.86, "oxygen_bond_angstrom": 1.537, "share_of_its_oxygens_on_Si": 0.23, "share_of_its_oxygens_on_Hf": 0.36}, "Pr": {"effective_coordination_number": 5.12, "oxygen_bond_angstrom": 2.376, "share_of_its_oxygens_on_Si": 0.08, "share_of_its_oxygens_on_Hf": 0.42}}, "Si_O_Si_bridges": 45, "oxygens_on_one_Si": 6, "O_O_bonds": 0}, "structure_from_the_learned_potentials": {"cell_angstrom": [10.5, 10.5, 30.0], "elements": "O O O Si O Si O Si O O O Si Si O Si O Si O O Si O O O Si Si O O O Si Si O Si O Si O Si O Si O Si O O Si O Si O O O O Si O O O O O O O O O O Si O Si O Si O O O O O Si O Hf Hf O Hf O O O O O O Hf O Hf Hf O Hf O Hf O O O O O Hf Hf Hf O O Hf O Hf O O O O Hf Hf O O O Hf O O O Hf O O Hf O O O Hf O O O O O O Hf O Hf O O O Hf O O Hf O O Hf O P O O O O P O O O O O O Pr O O O P O O P P O P O O Pr", "tags": "11101001101000111110100100000011100101010110010010110101001111001000111022211212212212111122111211121212112121212212112221222121211121221212122111111111111111111111111111", "positions_angstrom": [[2.416, 5.819, 9.848], [4.296, 1.92, 11.647], [4.495, 0.239, 9.717], [3.048, 6.274, 8.41], [5.804, 6.005, 9.903], [3.704, 4.766, 5.945], [3.866, 1.414, 7.456], [4.544, 0.326, 11.336], [0.689, 9.017, 12.029], [5.513, 8.206, 5.33], [8.537, 3.013, 12.247], [8.765, 9.824, 6.263], [5.03, 0.634, 8.272], [2.208, 0.648, 5.506], [2.232, 8.912, 11.446], [5.994, 10.167, 11.772], [5.67, 7.318, 8.955], [8.435, 8.839, 11.5], [8.508, 1.706, 9.834], [8.962, 6.721, 6.454], [5.757, 5.907, 14.18], [8.94, 5.704, 7.734], [10.147, 10.12, 5.419], [2.687, 5.818, 11.453], [7.987, 1.631, 8.25], [7.657, 6.452, 5.484], [0.04, 3.918, 8.891], [5.44, 9.821, 7.381], [5.764, 9.775, 5.774], [8.961, 4.293, 8.53], [3.345, 9.958, 12.009], [6.818, 8.796, 11.381], [1.034, 1.348, 8.98], [3.611, 1.467, 5.855], [2.461, 5.691, 5.342], [7.018, 6.614, 13.558], [8.666, 0.412, 7.453], [9.279, 1.953, 11.245], [1.766, 6.825, 7.589], [0.981, 10.224, 9.048], [6.324, 6.992, 7.528], [7.879, 4.412, 9.74], [3.926, 3.259, 10.776], [6.371, 1.542, 8.322], [6.106, 6.777, 5.922], [0.224, 2.64, 11.089], [8.414, 3.063, 7.6], [5.112, 5.533, 5.519], [2.09, 9.372, 9.882], [1.471, 6.856, 5.98], [6.366, 8.476, 9.839], [10.09, 9.81, 9.773], [4.819, 0.511, 5.178], [3.822, 4.652, 11.643], [8.879, 8.308, 6.859], [5.169, 3.499, 9.722], [3.632, 4.993, 7.566], [3.628, 3.132, 5.533], [2.829, 7.416, 11.753], [1.569, 5.236, 12.546], [9.822, 9.639, 11.365], [6.489, 7.552, 12.357], [1.202, 9.896, 5.925], [1.726, 8.403, 5.445], [6.327, 4.53, 10.185], [1.096, 9.805, 7.529], [4.09, 7.516, 8.609], [7.354, 10.024, 5.446], [8.059, 5.366, 13.042], [2.534, 3.14, 9.956], [0.984, 2.805, 9.674], [10.402, 6.494, 5.712], [4.13, 9.433, 24.388], [9.387, 9.428, 24.4], [5.277, 0.68, 24.822], [3.06, 9.343, 20.686], [9.162, 0.887, 20.171], [0.351, 2.428, 23.003], [0.96, 7.213, 17.636], [5.603, 5.932, 23.002], [5.273, 4.182, 24.817], [3.975, 6.611, 17.741], [4.126, 5.929, 24.387], [8.133, 2.428, 22.817], [3.014, 2.312, 20.67], [1.468, 0.68, 23.285], [6.951, 4.184, 21.156], [2.741, 8.036, 17.16], [6.344, 6.078, 19.209], [7.739, 6.006, 20.693], [0.354, 9.429, 23.004], [8.128, 5.931, 22.816], [1.574, 3.963, 21.128], [9.325, 6.365, 19.688], [3.263, 7.559, 15.401], [1.463, 7.678, 23.281], [5.752, 4.258, 18.577], [0.4, 0.294, 19.454], [8.64, 7.492, 16.997], [2.837, 0.684, 24.76], [7.049, 2.898, 16.064], [0.03, 7.674, 24.815], [4.546, 6.02, 15.739], [5.273, 7.68, 24.818], [9.849, 9.05, 19.888], [7.711, 4.434, 17.074], [8.091, 0.68, 24.778], [5.545, 7.994, 18.541], [4.128, 2.429, 24.389], [1.564, 0.599, 21.145], [2.876, 5.926, 22.798], [3.834, 0.657, 19.985], [1.464, 4.178, 23.282], [2.882, 9.44, 22.8], [6.926, 3.314, 14.065], [5.608, 9.433, 23.008], [7.892, 2.404, 20.597], [1.663, 7.775, 21.126], [2.834, 4.181, 24.756], [9.385, 2.425, 24.399], [0.348, 5.927, 22.999], [3.134, 5.078, 14.546], [8.088, 7.68, 24.773], [6.718, 4.18, 23.299], [0.03, 4.177, 24.817], [4.234, 9.302, 17.628], [2.881, 2.427, 22.799], [6.947, 9.296, 18.963], [2.834, 7.682, 24.75], [4.176, 3.394, 19.506], [7.948, 9.619, 20.568], [6.929, 2.706, 18.915], [9.382, 5.926, 24.398], [6.855, 0.737, 21.2], [8.087, 4.179, 24.773], [8.137, 9.437, 22.817], [0.495, 7.419, 19.556], [0.034, 0.677, 24.82], [7.138, 7.795, 21.217], [6.723, 0.681, 23.302], [9.681, 3.57, 20.289], [5.607, 2.43, 23.009], [6.718, 7.681, 23.3], [0.864, 4.98, 18.991], [10.057, 1.802, 16.58], [0.459, 1.693, 15.268], [1.295, 2.426, 19.357], [2.848, 0.899, 14.994], [0.581, 5.038, 14.837], [7.57, 8.028, 16.062], [9.49, 0.579, 12.039], [1.902, 3.073, 13.874], [10.241, 3.118, 17.257], [0.013, 0.635, 17.478], [6.376, 4.14, 11.785], [4.472, 8.17, 20.197], [9.833, 5.443, 16.94], [7.961, 7.316, 14.652], [2.407, 2.882, 16.409], [8.646, 1.655, 16.035], [0.64, 3.788, 19.887], [5.152, 4.256, 16.696], [1.815, 9.305, 18.992], [7.481, 3.948, 12.831], [1.782, 4.682, 14.025], [5.797, 1.561, 16.558], [2.008, 2.116, 15.183], [7.385, 9.466, 15.862], [6.194, 7.314, 16.512], [3.966, 1.147, 17.41]]}, "structure_after_r2SCAN": {"cell_angstrom": [10.5, 10.5, 30.0], "elements": "O O O Si O Si O Si O O O Si Si O Si O Si O O Si O O O Si Si O O O Si Si O Si O Si O Si O Si O Si O O Si O Si O O O O Si O O O O O O O O O O Si O Si O Si O O O O O Si O Hf Hf O Hf O O O O O O Hf O Hf Hf O Hf O Hf O O O O O Hf Hf Hf O O Hf O Hf O O O O Hf Hf O O O Hf O O O Hf O O Hf O O O Hf O O O O O O Hf O Hf O O O Hf O O Hf O O Hf O P O O O O P O O O O O O Pr O O O P O O P P O P O O Pr", "tags": "11101001101000111110100100000011100101010110010010110101001111001000111022211212212212111122111211121212112121212212112221222121211121221212122111111111111111111111111111", "positions_angstrom": [[2.4, 5.827, 9.816], [4.282, 1.978, 11.663], [4.471, 0.286, 9.716], [3.048, 6.274, 8.41], [5.828, 6.037, 9.926], [3.704, 4.766, 5.945], [3.866, 1.414, 7.456], [4.533, 0.392, 11.338], [0.675, 9.073, 12.028], [5.513, 8.206, 5.33], [8.466, 3.066, 12.293], [8.765, 9.824, 6.263], [5.03, 0.634, 8.272], [2.208, 0.648, 5.506], [2.223, 8.978, 11.454], [5.988, 10.24, 11.733], [5.672, 7.333, 8.96], [8.411, 8.869, 11.476], [8.469, 1.722, 9.847], [8.962, 6.721, 6.454], [5.427, 6.05, 14.06], [8.94, 5.704, 7.734], [10.147, 10.12, 5.419], [2.617, 5.9, 11.415], [7.987, 1.631, 8.25], [7.657, 6.452, 5.484], [0.04, 3.918, 8.891], [5.44, 9.821, 7.381], [5.764, 9.775, 5.774], [8.961, 4.293, 8.53], [3.329, 10.032, 12.01], [6.795, 8.865, 11.35], [1.015, 1.369, 8.975], [3.611, 1.467, 5.855], [2.461, 5.691, 5.342], [6.781, 6.661, 13.517], [8.666, 0.412, 7.453], [9.203, 1.995, 11.285], [1.766, 6.825, 7.589], [0.967, 10.248, 9.048], [6.324, 6.992, 7.528], [7.848, 4.405, 9.722], [3.872, 3.319, 10.822], [6.371, 1.542, 8.322], [6.106, 6.777, 5.922], [0.15, 2.665, 11.095], [8.414, 3.063, 7.6], [5.112, 5.533, 5.519], [2.081, 9.415, 9.883], [1.471, 6.856, 5.98], [6.36, 8.53, 9.798], [10.074, 9.848, 9.777], [4.819, 0.511, 5.178], [3.695, 4.698, 11.704], [8.879, 8.308, 6.859], [5.084, 3.577, 9.729], [3.632, 4.993, 7.566], [3.628, 3.132, 5.533], [2.851, 7.488, 11.694], [1.299, 5.477, 12.322], [9.797, 9.681, 11.372], [6.393, 7.616, 12.276], [1.202, 9.896, 5.925], [1.726, 8.403, 5.445], [6.302, 4.539, 10.194], [1.096, 9.805, 7.529], [4.09, 7.516, 8.609], [7.354, 10.024, 5.446], [7.876, 5.448, 13.051], [2.487, 3.146, 10.007], [0.948, 2.808, 9.704], [10.402, 6.494, 5.712], [3.479, 10.22, 24.077], [8.736, 10.215, 24.089], [4.626, 1.467, 24.511], [2.43, 10.088, 20.378], [8.486, 1.669, 19.731], [-0.3, 3.215, 22.692], [0.386, 7.937, 17.262], [4.952, 6.719, 22.692], [4.622, 4.969, 24.506], [3.401, 7.246, 17.401], [3.475, 6.716, 24.076], [7.482, 3.215, 22.506], [2.317, 3.093, 20.392], [0.817, 1.467, 22.974], [6.29, 4.952, 20.754], [2.181, 8.597, 16.645], [5.745, 6.889, 18.925], [7.14, 6.808, 20.398], [-0.297, 10.216, 22.694], [7.477, 6.718, 22.505], [0.88, 4.771, 20.815], [8.769, 7.167, 19.506], [2.798, 7.961, 14.967], [0.812, 8.465, 22.97], [5.076, 5.044, 18.488], [-0.205, 1.03, 19.212], [8.034, 8.233, 16.897], [2.186, 1.471, 24.449], [6.549, 3.37, 16.264], [-0.621, 8.461, 24.504], [4.096, 6.487, 15.486], [4.622, 8.467, 24.507], [9.212, 9.823, 19.587], [7.149, 5.198, 16.815], [7.44, 1.467, 24.467], [4.936, 8.71, 18.188], [3.477, 3.216, 24.078], [0.929, 1.363, 20.872], [2.225, 6.713, 22.487], [3.136, 1.449, 19.631], [0.813, 4.965, 22.971], [2.231, 10.228, 22.489], [6.861, 3.466, 14.165], [4.957, 10.22, 22.697], [7.249, 3.156, 20.272], [1.028, 8.541, 20.81], [2.182, 4.968, 24.445], [8.734, 3.212, 24.088], [-0.303, 6.714, 22.688], [2.696, 5.371, 14.418], [7.437, 8.467, 24.462], [6.067, 4.967, 22.988], [-0.621, 4.964, 24.506], [3.598, 9.903, 17.173], [2.23, 3.214, 22.488], [6.287, 10.076, 18.607], [2.183, 8.469, 24.439], [3.525, 4.262, 19.435], [7.301, 10.382, 20.211], [6.236, 3.388, 18.528], [8.731, 6.713, 24.088], [6.224, 1.511, 20.88], [7.436, 4.966, 24.462], [7.486, 10.224, 22.506], [-0.097, 8.225, 19.191], [-0.617, 1.464, 24.509], [6.505, 8.588, 20.905], [6.072, 1.468, 22.991], [9.001, 4.348, 19.979], [4.956, 3.217, 22.698], [6.067, 8.468, 22.989], [0.185, 5.701, 18.615], [9.454, 2.377, 16.4], [-0.351, 2.31, 14.949], [0.612, 3.192, 19.084], [1.94, 1.146, 14.847], [0.138, 5.476, 14.572], [7.084, 8.503, 15.757], [9.439, 0.612, 12.055], [1.393, 3.412, 13.654], [9.552, 3.778, 16.909], [-0.249, 1.331, 17.219], [6.307, 4.1, 11.783], [3.851, 8.955, 19.824], [9.231, 6.13, 16.566], [7.656, 7.388, 14.67], [1.715, 3.247, 16.15], [7.99, 1.921, 16.262], [-0.039, 4.561, 19.57], [4.55, 4.833, 16.633], [1.196, 10.052, 18.726], [7.382, 3.986, 12.881], [1.351, 5.019, 13.844], [5.051, 2.176, 16.141], [1.26, 2.47, 14.946], [6.969, 9.794, 15.07], [5.653, 7.914, 16.173], [3.264, 1.692, 17.131]]}, "notes_on_the_results": {"known_limit": "Where our DFT code holds a lanthanide's 4f shell in the core, it uses pslibrary's PAW files with an added f projector. That projector was set by agreement with VASP, so a repeat in VASP isn't wholly independent. "}, "run_times": ["melt and quench of 2 cells with the learned potential PET-MAD, 64 runs (170 atoms): 2,153 to 7,219 s each on 4 vCPUs (AMD EPYC, Intel Xeon).", "r²SCAN relaxation in our DFT code, 128 runs (170 atoms): 154 to 1,458 s each on 16 vCPUs (AMD EPYC, Intel Xeon).", "HSE06 single point in our DFT code, 4 runs (170 atoms): 589 to 889 s each on 16 vCPUs (AMD EPYC, Intel Xeon)."]}